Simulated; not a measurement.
{"material": "amorphous Al₀.₇Si₀.₃O₁N₀.₄₃ on GaN", "family": "amorphous insulators on GaN and silicon carbide", "design": {"channel": "GaN", "host": "Al", "guest": "Si", "share": 0.3, "nitrogen": 0.3}, "what": "one cell of amorphous Al₀.₇Si₀.₃O₁N₀.₄₃", "formula": "Al37N23O53Si16", "method": "Quenched from the melt with the learned potential PET-MAD, which also gave the vibrations, and relaxed with its cell in r²SCAN (our DFT code). The gap with vibrations is from one snapshot, so its difference from the gap at rest is noisy. A gap is at Γ. It passes over one filled level for every 20 anions, and up to as many empty ones that are spread over fewer than ten atoms. The optical permittivity is from r²SCAN in VASP.", "check_against_measurements": {"summary": "Barriers for holes were compared with 18 photoemission values from three groups, mostly of simple oxides on GaN. A change of insulator within one group's values was 0.63 eV off, against 1.03 eV for predicting no change, but among the metal oxides alone it was hardly better than predicting no change. Barriers for electrons failed the same check (1.6 eV off, no better than no change), and oxynitrides, the interface's own dipole and the other properties are unchecked.", "properties": {"barrier for holes": {"bar": "missed, with an error in a change of 0.63 eV, where 0.5 was allowed and predicting no change gives 1.03", "least_change_taken_as_resolved": "0.65 eV"}}, "failed": {"barrier for electrons": "an error in a change of 1.63 eV, against a bar of 0.50 and 1.60 for predicting no change"}}, "known_limit": "Against 12 measured cases on GaN and SiC, ten of this method's conduction edges were within about 0.8 eV, as often high as low. MgO's was about 3 eV too low, and that of an oxide of Al and Ti 1.5 eV too high. So a change in the barrier for electrons between insulators was no better than predicting none.", "caveats": ["By our own rule, a cell is partly crystallised if its cations' strongest Bragg peak is over half a perfect crystal's. Glassy ones have 0.15 to 0.4 of it, and some lie between.", "The hybrid's gaps of these glasses can miss those of real films by about 2 eV either way. Silica's is 9.9 eV against a measured 8.9 (Afanas'ev and Stesmans, 2000), and MgO's barriers on GaN are 2.3 eV for holes and 0.1 for electrons, against a measured 1.2 and 2.8 (Supardan and colleagues, 2019)."], "quench_ps": 13.8, "partly_crystallised": false, "gap_ev": {"r2scan": 3.721, "hse06": 4.679, "dielectric_dependent_pbe0": 6.319, "dielectric_dependent_pbe0_with_vibrations": 6.192}, "cations": {"Al": {"anions_around": 4.162, "median_bond_angstrom": 1.835}, "Si": {"anions_around": 3.938, "median_bond_angstrom": 1.673}}, "largest_force_left_ev_angstrom": 0.039, "structure_from_learned_potential": {"lattice_angstrom": [[11.768, 0.0, 0.0], [0.0, 11.768, 0.0], [0.0, 0.0, 11.768]], "sites_fractional": [["O", 0.5675, 0.4597, 0.0108], ["O", 0.2651, 0.6873, 0.4361], ["Al", 0.9109, 0.4643, 0.7136], ["N", 0.8681, 0.6354, 0.0651], ["O", 0.1987, 0.565, 0.8536], ["Al", 0.3786, 0.091, 0.9757], ["O", 0.279, 0.9645, 0.7216], ["O", 0.3365, 0.6724, 0.6716], ["O", 0.6335, 0.6663, 0.1675], ["Al", 0.2042, 0.6753, 0.7372], ["O", 0.3075, 0.7083, 0.0467], ["Al", 0.9103, 0.3139, 0.9227], ["O", 0.4568, 0.7196, 0.8792], ["Al", 0.1337, 0.2949, 0.7054], ["O", 0.711, 0.9489, 0.7361], ["Al", 0.6559, 0.3588, 0.9617], ["O", 0.0947, 0.2828, 0.3775], ["Al", 0.4721, 0.7125, 0.7378], ["Al", 0.57, 0.528, 0.1404], ["O", 0.8892, 0.8207, 0.7063], ["Al", 0.775, 0.35, 0.1505], ["Al", 0.0188, 0.1034, 0.8483], ["Al", 0.3517, 0.4071, 0.1423], ["Al", 0.5416, 0.4528, 0.5991], ["O", 0.0488, 0.6908, 0.9531], ["N", 0.5544, 0.1519, 0.2893], ["Al", 0.8641, 0.0012, 0.9946], ["N", 0.5181, 0.0832, 0.7128], ["N", 0.0001, 0.9261, 0.3441], ["Si", 0.214, 0.3481, 0.3597], ["Al", 0.1633, 0.6059, 0.363], ["N", 0.3994, 0.7618, 0.239], ["O", 0.8846, 0.0321, 0.1572], ["N", 0.8397, 0.8152, 0.2554], ["O", 0.679, 0.4346, 0.6849], ["N", 0.5007, 0.8639, 0.671], ["O", 0.9118, 0.8626, 0.9978], ["O", 0.7068, 0.212, 0.6196], ["Al", 0.3586, 0.8088, 0.3793], ["Al", 0.7273, 0.4821, 0.3656], ["Si", 0.2835, 0.2823, 0.9361], ["Si", 0.9037, 0.5755, 0.4327], ["O", 0.456, 0.9453, 0.3749], ["Si", 0.5778, 0.9585, 0.7512], ["O", 0.6333, 0.2793, 0.8307], ["Al", 0.5438, 0.7867, 0.2044], ["Al", 0.7112, 0.5662, 0.6043], ["N", 0.8691, 0.5767, 0.5933], ["O", 0.8976, 0.0137, 0.8274], ["O", 0.3956, 0.0906, 0.5295], ["N", 0.509, 0.0841, 0.0597], ["O", 0.6305, 0.865, 0.296], ["N", 0.5779, 0.6338, 0.649], ["O", 0.7052, 0.8119, 0.5125], ["Al", 0.7774, 0.1021, 0.4993], ["Si", 0.5556, 0.1868, 0.1469], ["O", 0.1005, 0.0583, 0.5115], ["O", 0.9003, 0.1946, 0.4729], ["O", 0.6635, 0.2559, 0.0901], ["O", 0.0409, 0.1732, 0.7089], ["Si", 0.1123, 0.9661, 0.4144], ["N", 0.387, 0.2076, 0.8746], ["Si", 0.3353, 0.6499, 0.1822], ["N", 0.9436, 0.1663, 0.9773], ["Al", 0.9465, 0.3023, 0.369], ["Al", 0.4935, 0.2272, 0.772], ["Si", 0.4252, 0.2228, 0.304], ["N", 0.0072, 0.4433, 0.951], ["Si", 0.2312, 0.929, 0.8426], ["Si", 0.5885, 0.9746, 0.0106], ["N", 0.7783, 0.6306, 0.3558], ["Al", 0.9346, 0.6842, 0.6997], ["O", 0.4019, 0.4875, 0.5489], ["O", 0.33, 0.9441, 0.9482], ["N", 0.802, 0.4061, 0.0018], ["O", 0.545, 0.9424, 0.884], ["N", 0.1734, 0.3157, 0.853], ["N", 0.4216, 0.5342, 0.1825], ["O", 0.5306, 0.8582, 0.0698], ["Si", 0.9666, 0.7482, 0.0464], ["O", 0.8703, 0.0283, 0.605], ["Al", 0.9886, 0.1232, 0.5759], ["Al", 0.5751, 0.7718, 0.5628], ["Al", 0.9933, 0.7745, 0.2928], ["Al", 0.7381, 0.7845, 0.3745], ["O", 0.0768, 0.6778, 0.6763], ["N", 0.0164, 0.6516, 0.3861], ["O", 0.2336, 0.3356, 0.2162], ["O", 0.2013, 0.4718, 0.4093], ["Al", 0.3413, 0.033, 0.4011], ["Al", 0.3671, 0.6308, 0.5276], ["O", 0.3229, 0.124, 0.2743], ["Al", 0.4114, 0.8079, 0.9817], ["O", 0.0459, 0.7691, 0.1558], ["O", 0.8811, 0.5765, 0.821], ["Al", 0.2157, 0.1849, 0.1806], ["O", 0.1275, 0.0078, 0.8774], ["O", 0.0861, 0.133, 0.1978], ["O", 0.462, 0.7358, 0.4725], ["Al", 0.3999, 0.9941, 0.6459], ["Si", 0.8447, 0.9457, 0.7185], ["O", 0.2274, 0.3007, 0.5997], ["Al", 0.9603, 0.1619, 0.1356], ["O", 0.2638, 0.1752, 0.039], ["N", 0.4889, 0.3007, 0.6281], ["Si", 0.89, 0.5309, 0.9653], ["O", 0.3088, 0.3966, 0.0048], ["O", 0.7822, 0.0223, 0.3597], ["Si", 0.7269, 0.3066, 0.7202], ["O", 0.7185, 0.9991, 0.0119], ["Al", 0.3569, 0.3394, 0.5501], ["O", 0.6801, 0.4425, 0.2268], ["Si", 0.8741, 0.9569, 0.2753], ["O", 0.2098, 0.6121, 0.2207], ["Al", 0.5949, 0.0047, 0.3561], ["N", 0.2408, 0.9181, 0.4027], ["O", 0.63, 0.0684, 0.4902], ["Al", 0.7857, 0.6744, 0.1927], ["Al", 0.5507, 0.16, 0.5782], ["O", 0.0612, 0.4358, 0.7221], ["O", 0.2186, 0.788, 0.8459], ["O", 0.6404, 0.4837, 0.4855], ["Si", 0.1146, 0.4488, 0.8579], ["O", 0.4477, 0.2844, 0.173], ["N", 0.8576, 0.3281, 0.7705], ["N", 0.3526, 0.3006, 0.3983], ["N", 0.8762, 0.4359, 0.3958], ["O", 0.8866, 0.2715, 0.2188], ["Al", 0.1916, 0.6804, 0.9582]]}, "structure_after_r2scan": {"lattice_angstrom": [[12.01, 0.005, -0.03], [0.005, 11.529, 0.192], [-0.03, 0.192, 11.691]], "sites_fractional": [["O", 0.5729, 0.4646, 0.0085], ["O", 0.2601, 0.6884, 0.4345], ["Al", 0.906, 0.4634, 0.7085], ["N", 0.8693, 0.6359, 0.0634], ["O", 0.1913, 0.5663, 0.8527], ["Al", 0.3815, 0.0941, 0.9764], ["O", 0.2839, 0.9715, 0.7225], ["O", 0.3319, 0.6711, 0.6749], ["O", 0.6351, 0.6668, 0.1719], ["Al", 0.2005, 0.6802, 0.736], ["O", 0.3057, 0.7106, 0.0463], ["Al", 0.9077, 0.3125, 0.9205], ["O", 0.4566, 0.7176, 0.8856], ["Al", 0.136, 0.2958, 0.7024], ["O", 0.7099, 0.9437, 0.739], ["Al", 0.6582, 0.3628, 0.9581], ["O", 0.097, 0.2785, 0.3739], ["Al", 0.4668, 0.7037, 0.7442], ["Al", 0.5716, 0.5279, 0.1399], ["O", 0.8853, 0.8188, 0.7103], ["Al", 0.7765, 0.349, 0.1492], ["Al", 0.0182, 0.1022, 0.8483], ["Al", 0.3516, 0.4104, 0.1365], ["Al", 0.5452, 0.4638, 0.5987], ["O", 0.0513, 0.6943, 0.9568], ["N", 0.551, 0.1529, 0.2901], ["Al", 0.8622, 0.0067, 0.9985], ["N", 0.5221, 0.0841, 0.7142], ["N", 0.9976, 0.9251, 0.3475], ["Si", 0.2152, 0.3459, 0.3577], ["Al", 0.1625, 0.6044, 0.361], ["N", 0.399, 0.7629, 0.239], ["O", 0.883, 0.0366, 0.1608], ["N", 0.8361, 0.8176, 0.2577], ["O", 0.6871, 0.4397, 0.675], ["N", 0.5016, 0.862, 0.6731], ["O", 0.9123, 0.8672, 0.0009], ["O", 0.7091, 0.2128, 0.6154], ["Al", 0.3527, 0.8107, 0.3766], ["Al", 0.7311, 0.4773, 0.3669], ["Si", 0.2854, 0.2868, 0.9315], ["Si", 0.9062, 0.5704, 0.4326], ["O", 0.4486, 0.9465, 0.3746], ["Si", 0.5791, 0.9551, 0.7535], ["O", 0.6348, 0.2827, 0.8282], ["Al", 0.5436, 0.784, 0.2133], ["Al", 0.7099, 0.5909, 0.5903], ["N", 0.87, 0.5795, 0.5891], ["O", 0.8954, 0.0159, 0.8285], ["O", 0.3967, 0.0926, 0.528], ["N", 0.5115, 0.086, 0.0587], ["O", 0.6259, 0.86, 0.3135], ["N", 0.5671, 0.6246, 0.6553], ["O", 0.7013, 0.7547, 0.5208], ["Al", 0.7774, 0.1025, 0.4997], ["Si", 0.5556, 0.1892, 0.1462], ["O", 0.0956, 0.0498, 0.5182], ["O", 0.902, 0.191, 0.4703], ["O", 0.6648, 0.2557, 0.0907], ["O", 0.0408, 0.174, 0.7067], ["Si", 0.109, 0.9635, 0.4168], ["N", 0.3894, 0.2146, 0.872], ["Si", 0.337, 0.6499, 0.1819], ["N", 0.9442, 0.1635, 0.977], ["Al", 0.9507, 0.2996, 0.3663], ["Al", 0.4969, 0.2309, 0.7708], ["Si", 0.4234, 0.2239, 0.3012], ["N", 0.0048, 0.4407, 0.9502], ["Si", 0.2341, 0.9332, 0.8433], ["Si", 0.5907, 0.9749, 0.0125], ["N", 0.7873, 0.6246, 0.3495], ["Al", 0.9376, 0.6842, 0.6954], ["O", 0.4039, 0.4895, 0.545], ["O", 0.3325, 0.9459, 0.9484], ["N", 0.8023, 0.4063, 0.9986], ["O", 0.5475, 0.9385, 0.8874], ["N", 0.172, 0.3148, 0.8521], ["N", 0.4251, 0.5353, 0.1788], ["O", 0.533, 0.8576, 0.0759], ["Si", 0.9681, 0.7495, 0.0475], ["O", 0.8673, 0.027, 0.6074], ["Al", 0.9864, 0.1199, 0.5772], ["Al", 0.5629, 0.7643, 0.5659], ["Al", 0.9883, 0.7734, 0.2947], ["Al", 0.7387, 0.7743, 0.3768], ["O", 0.0771, 0.6886, 0.6709], ["N", 0.0181, 0.6459, 0.3853], ["O", 0.2351, 0.3374, 0.2125], ["O", 0.1993, 0.468, 0.412], ["Al", 0.3364, 0.0347, 0.4046], ["Al", 0.3589, 0.6313, 0.53], ["O", 0.3232, 0.1249, 0.2725], ["Al", 0.4143, 0.809, 0.9859], ["O", 0.0428, 0.7685, 0.1597], ["O", 0.8839, 0.5781, 0.8174], ["Al", 0.2165, 0.1851, 0.1774], ["O", 0.129, 0.0084, 0.8763], ["O", 0.0897, 0.1305, 0.1938], ["O", 0.4525, 0.7384, 0.475], ["Al", 0.4042, 0.9973, 0.6484], ["Si", 0.8416, 0.9452, 0.7241], ["O", 0.2356, 0.3022, 0.6035], ["Al", 0.9647, 0.163, 0.1352], ["O", 0.2679, 0.1766, 0.0374], ["N", 0.496, 0.3045, 0.6243], ["Si", 0.8911, 0.5318, 0.9629], ["O", 0.3091, 0.4032, 0.9982], ["O", 0.7838, 0.0214, 0.3655], ["Si", 0.728, 0.3098, 0.7159], ["O", 0.7185, 0.9997, 0.0147], ["Al", 0.3622, 0.3399, 0.5483], ["O", 0.6836, 0.4386, 0.2274], ["Si", 0.8727, 0.9589, 0.2808], ["O", 0.2142, 0.6083, 0.2197], ["Al", 0.5844, 0.0044, 0.3615], ["N", 0.2362, 0.9202, 0.4001], ["O", 0.631, 0.0633, 0.4935], ["Al", 0.7866, 0.6742, 0.1903], ["Al", 0.5594, 0.1635, 0.5793], ["O", 0.0564, 0.4357, 0.7193], ["O", 0.2189, 0.7902, 0.8447], ["O", 0.6383, 0.4988, 0.4787], ["Si", 0.1092, 0.4474, 0.856], ["O", 0.4481, 0.2871, 0.1681], ["N", 0.8562, 0.3241, 0.7689], ["N", 0.3527, 0.3013, 0.3955], ["N", 0.877, 0.4286, 0.4016], ["O", 0.8915, 0.2733, 0.2163], ["Al", 0.1911, 0.6805, 0.9591]]}, "run_times": ["r²SCAN and HSE06 on the channel's crystal in our DFT code (4 atoms): 11 s on 16 vCPUs (Intel Xeon).", "melt, quench and vibrations of the glass with PET-MAD, 6 runs (129 atoms): 1,195 to 3,846 s each on 4 vCPUs (AMD EPYC, Intel Xeon).", "r²SCAN relaxation of the glass in our DFT code, 6 runs (129 atoms): 140 to 285 s each on 16 vCPUs (AMD EPYC, Intel Xeon).", "levels of the glass in our DFT code, once with HSE06 and twice with dielectric-dependent PBE0, 6 runs (129 atoms): 256 to 453 s each on 16 vCPUs (AMD EPYC, Intel Xeon).", "melt and quench of the insulator on the channel with PET-MAD, 10 runs (305 atoms): 853 to 3,348 s each on 16 vCPUs (AMD EPYC, Intel Xeon).", "r²SCAN relaxation of the stack in our DFT code, 10 runs (395 atoms): 332 to 582 s each on 16 vCPUs (AMD EPYC, Intel Xeon)."]}